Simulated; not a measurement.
{"formula": "LiHfAu", "space_group": "P4/nmm", "property": "relaxed structure and formation energy", "method": {"name": "r²SCAN", "program": "our DFT code", "known_error": "On alloys and other crystals with few anions or none in our tests, it missed measured formation enthalpies by 0.05 eV per atom and volumes by 1.5% on average. Its competing phases and elements may have used any of our builds. Put on one zero, their energies agreed within 0.13 meV per atom in nine of ten, but about one magnetic run in fifty ended in another state."}, "notes": ["A learned potential took the relaxation's first steps, and DFT finished it. No distortion of lower symmetry was looked for, except any that an order of spins or orbitals brings, so the crystal may be unstable against one.", "The values with spin–orbit coupling rest on a further run, with no atom moved. All the others leave it out. In our tests on six compounds, our DFT code and VASP differed by 0.01 eV per atom on average in the coupling's effect on the formation energy.", "The hull is built from a list of measured and predicted phases of these elements, in the same method. Most of those were relaxed by a learned potential and then loosely by DFT, which in a few left the potential's cell as it was.", "In our tests the cohesive energies of 22 transition metals missed by 0.4 eV per atom on average, and a compound carries its elements' errors in proportion.", "The states at the Fermi level are averaged over about 0.1 eV.", "The formation energy is relative to bcc Li, hcp Hf and fcc Au.", "Our list of phases has no other structure of this formula, so none was compared."], "structure": {"origin_choice": 2, "cell": {"a": 3.333, "c": 9.563}, "sites": [["Li", "2c", 0.25, 0.25, 0.0718], ["Hf", "2c", 0.25, 0.25, 0.397], ["Au", "2c", 0.25, 0.25, 0.774]], "relaxed_in": "r²SCAN", "before_relaxation": {"source": "a guess, made by putting other elements into another crystal's structure, and relaxing or resizing it with learned potentials", "space_group": "P4/nmm", "origin_choice": 2, "cell": {"a": 3.353, "c": 9.529}, "sites": [["Li", "2c", 0.25, 0.25, 0.0757], ["Hf", "2c", 0.25, 0.25, 0.3994], ["Au", "2c", 0.25, 0.25, 0.7705]]}}, "values": {"formation_energy_eV_per_atom": -0.463, "energy_above_hull_meV_per_atom": 0, "cohesive_energy_eV_per_atom": 4.25, "band_gap_eV": 0.0, "states_at_fermi_level_per_eV_per_atom": 0.57, "unenhanced_sommerfeld_coefficient_mJ_per_K2_per_mol_of_atoms": 1.35, "density_g_per_cm3": 11.95, "volume_Å3_per_atom": 17.71, "magnetic_order": "none", "formation_energy_with_spin_orbit_eV_per_atom": -0.48, "band_gap_with_spin_orbit_eV": 0.0, "states_at_fermi_level_with_spin_orbit_per_eV_per_atom": 0.57, "dimensions_of_bonding": 3, "is_polar": false, "nearest_neighbours_Å": {"Li–Li": 2.73, "Li–Au": 2.78, "Hf–Au": 2.87}, "neighbours": {"Li": "4 Li at 2.73 Å, 5 Au (4 at 2.78 and 1 at 2.85 Å) and 1 Hf at 3.11 Å", "Hf": "4 Au at 2.87 Å, 8 Hf (4 at 3.07 and 4 at 3.33 Å) and 1 Li at 3.11 Å", "Au": "5 Li (4 at 2.78 and 1 at 2.85 Å) and 4 Hf at 2.87 Å"}, "shortest_distances_of_other_pairs_Å": {"Au–Au": 3.33}, "lowest_mixture_of_other_formulas": [{"formula": "Hf2Au", "space_group": "I4/mmm", "share_of_atoms": 0.5, "formation_energy_eV_per_atom": -0.461, "structure_is_from": "the Materials Project"}, {"formula": "Li2Au", "space_group": "Pnma", "share_of_atoms": 0.5, "formation_energy_eV_per_atom": -0.46, "structure_is_by_analogy": true}], "energy_above_that_mixture_meV_per_atom": -3}, "notes_on_the_results": {"notes": ["The relaxed crystal is itself among the listed phases, one built by analogy with a form of LiHfPd.", "No lower state came from starting with parallel or opposed spins."]}, "run_times": {"relaxation_and_ground_state": ["The learned potential PET-MAD, first guess at the structure, which DFT may not use (6 atoms): 10 s on 4 vCPUs (AMD EPYC).", "Our DFT code, r²SCAN single point, 10 runs: from 6 s (6 atoms, 100 k-points, spin-polarised) to 30 s (12 atoms, 144 k-points, spin-polarised, light settings) on 4 vCPUs (Intel Xeon), summing to 2.6 min.", "Our DFT code, r²SCAN single point (12 atoms, 144 k-points, spin-polarised, light settings): 11 s on 16 vCPUs (Intel Xeon).", "Our DFT code, r²SCAN relaxation (6 atoms, 384 k-points, 7 steps): 19 s on 4 vCPUs (Intel Xeon).", "Our DFT code, r²SCAN single point with band energies (6 atoms, 392 k-points, bands at 205 k-points): 19 s on 4 vCPUs (Intel Xeon).", "Our DFT code, r²SCAN single point with density of states (6 atoms, 243 k-points, 1,944-point k-mesh for the density of states): 11 s on 4 vCPUs (Intel Xeon).", "Our DFT code, r²SCAN+SOC single point with density of states (6 atoms, 243 k-points, 1,944-point k-mesh for the density of states): 27 s on 16 vCPUs (Intel Xeon).", "Together these used 24 vCPU-minutes."]}}